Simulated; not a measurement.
{"formula": "LiBa4Ga5Se12", "space_group": "P-42_1c", "property": "relaxed structure and ground state", "method": {"name": "revPBE+D3", "program": "dft", "in_general": "The crystal is relaxed with density functional theory in a plane-wave PAW code, using revPBE+D3, with spin. That is revPBE, a GGA functional, with the D3(BJ) correction for dispersion forces. DFT starts from a learned potential's guess (PET-MAD or PET-OMat) where that lies near the starting structure, and from the starting structure too where the guess goes far. A few collinear magnetic orders are tried wherever a moment survives, and the relaxation keeps the starting symmetry unless such an order lowers it. All this is at 0 K, for perfectly ordered crystals, without zero-point energy, spin–orbit coupling or a Hubbard U."}, "structure": {"cell": {"a": 13.526, "c": 6.491}, "sites": [["Li", "2a", 0, 0, 0], ["Ba", "8e", 0.0192, 0.307, 0.0488], ["Ga", "2b", 0, 0, 0.5], ["Ga", "8e", 0.1446, 0.7568, 0.5513], ["Se", "8e", 0.0122, 0.6423, 0.5475], ["Se", "8e", 0.0972, 0.9046, 0.7402], ["Se", "8e", 0.1949, 0.7979, 0.2036]], "relaxed_in": "revPBE+D3", "starting_structure": "a measured one from the Crystallography Open Database", "before_relaxation": {"space_group": "P-42_1c", "cell": {"a": 13.591, "c": 6.515}, "sites": [["Li", "2a", 0, 0, 0], ["Ba", "8e", 0.0224, 0.2997, 0.0478], ["Ga", "2b", 0, 0, 0.5], ["Ga", "8e", 0.1416, 0.7566, 0.553], ["Se", "8e", 0.0123, 0.6405, 0.5455], ["Se", "8e", 0.0896, 0.9, 0.7392], ["Se", "8e", 0.196, 0.7919, 0.2097]]}}, "values": {"volume_Å3_per_atom": 26.99, "density_g_per_cm3": 5.18, "formation_energy_eV_per_atom": -1.241, "band_gap_eV": 1.99, "least_direct_gap_eV": 1.99, "magnetic_order": "none"}, "measured": ["Measured at 93 K: a = 13.591 Å and c = 6.515 Å (Yin et al., Dalton Transactions, 2012; COD 7018053). The relaxed volume is 1.3% smaller. In the measured cell, the relaxed fractional coordinates put every atom within 0.13 Å of its measured place."], "notes_on_the_results": {"notes": ["Relaxed LiBa₄Ga₅Se₁₂: space group P-42_1c, 44 atoms in the primitive cell, 26.99 Å³ per atom, 5.18 g/cm³", "Neighbours: Li has 4 Se at 2.50 Å [LiSe₄ tetrahedron, angles 95 to 117°]. Ba has 9 Se (7 at 3.24 to 3.38 and 2 at 3.83 to 4.19 Å), 3 Ga (1 at 3.79, 1 at 4.01 and 1 at 4.04 Å) and 1 Li at 4.17 Å [1 more Se at 4.84 Å]. Ga1 and Ga2 have 4 Se at 2.37 to 2.45 Å [GaSe₄ tetrahedron, angles 100 to 115°]. Se1 has 1 Ga at 2.37 Å and 4 Ba at 3.24 to 3.35 Å. Se2 has 2 Ga at 2.41 and 2.43 Å, 1 Li at 2.50 Å and 2 Ba at 3.32 and 3.83 Å. Se3 has 2 Ga at 2.42 and 2.45 Å (106° apart) and 3 Ba (1 at 3.33, 1 at 3.38 and 1 at 4.19 Å). The shortest Li–Ga distance is 3.25 Å and Ga–Ga 3.84 Å.", "Formation energy: −1.241 eV per atom, from bcc Li (space group Im-3m), bcc Ba (space group Im-3m), α-Ga (space group Cmce) and trigonal Se (space group P3_121).", "Magnetism: no moments survive from a start with parallel spins.", "Band gap (revPBE+D3): 1.99 eV, direct, at Γ."]}, "run_times": {"this_calculation": ["The learned potential PET-MAD, first guess at the structure, which DFT may not use (44 atoms): 14 s on 4 vCPUs (Intel Xeon).", "revPBE+D3 single point, 2 runs (44 atoms): 97 s (32 k-points) and 2.1 min (8 k-points, spin-polarised) on 4 vCPUs (Intel Xeon).", "revPBE+D3 relaxation (44 atoms, 8 k-points, 6 steps): 22 s on 16 vCPUs (AMD EPYC).", "revPBE+D3 single point with band energies (44 atoms, 8 k-points, bands at 46 k-points): 88 s on 16 vCPUs (AMD EPYC).", "revPBE+D3 single point with band energies (44 atoms, 8 k-points, bands at 5 k-points): 2.5 min on 4 vCPUs (Intel Xeon).", "s-dftd3, D3 dispersion energies at several volumes (44 atoms): 2 s on 4 vCPUs (AMD EPYC).", "Together these used 55 vCPU-minutes."]}}